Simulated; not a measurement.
{"formula": "K2LaPrO4", "space_group": "P2/m", "property": "band gap", "method": {"name": "HSE06, without phonons or spin–orbit coupling", "program": "our DFT code", "known_error": "In our tests on crystals other than halides to which it gave 4 to 6 eV, HSE06 missed 14 measured band gaps by 0.4 eV on average, nearly always too narrow, and 28 edges of absorption by as much, either way."}, "notes": ["Real 4f levels can lie within the gap, and absorb light below it.", "Coordinates of k are in the reciprocal axes of the conventional cell.", "The remaining notes are on the crystal's structure and ground state.", "Pr is calculated as trivalent, with its 4f electrons held in the core, so their moment and levels are left out. Its PAW file is pslibrary's, regenerated with an added f projector that was set by agreement with VASP.", "Pr's filled 4f level can really lie above the anions' bands, and narrow the gap greatly. Pr₂O₃'s measured optical gap is 3.9 eV (quoted by Boust et al., arXiv:2110.00400), while in our test HSE06 gave 5.3 with Pr's 4f shell frozen."], "values": {"band_gap_eV": 5.02, "gap_type": "direct", "valence_top_at": "zone-boundary point k = (0.5, 0.5, −0.5)", "conduction_bottom_at": "zone-boundary point k = (0.5, 0.5, −0.5)", "least_direct_gap_eV": 5.02}, "structure": {"cell": {"a": 6.39, "b": 3.689, "c": 6.589, "beta": 108.87}, "sites": [["K", "1a", 0, 0, 0], ["K", "1e", 0.5, 0.5, 0], ["La", "1f", 0, 0.5, 0.5], ["Pr", "1g", 0.5, 0, 0.5], ["O", "2m", 0.2329, 0, 0.6937], ["O", "2n", 0.2701, 0.5, 0.3053]], "relaxed_in": "r²SCAN", "starting_structure": "a calculated one from the Alexandria database"}, "ground_state": {"method": "r²SCAN", "program": "our DFT code", "energy_above_hull_meV_per_atom": 0, "band_gap_eV": 4.0, "magnetic_order_without_4f_moments": "none"}, "run_times": {"this_property": ["Our DFT code, HSE06 single point with band energies (8 atoms, 45 k-points, bands at 8 k-points): 1.7 min on 16 vCPUs (Intel Xeon)."]}}